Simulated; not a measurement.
{"formula": "C18H30N4S2", "space_group": "P-1", "property": "refractive index and optical absorption", "method": {"name": "r²SCAN+rVV10 by independent particles, moved to HSE06's gap, without excitons, local fields, phonons or spin–orbit coupling", "program": "dft", "known_error": "In our tests on three crystals of molecules or rare-gas atoms the refractive index was 6 to 9% too high, partly because their relaxed cells are denser than the measured ones."}, "notes": ["Local fields, which are strong in a molecule or a molecular ion, would lower the index most along its bonds, and can halve the birefringence.", "The onsets rest on HSE06's gap, which is too narrow in such crystals, and leave out excitons, which lower a real edge and so take back much of that error, or reverse it. In our two tests, that gap lay 0.3 and 0.4 eV above the measured edge of absorption.", "Coordinates of k are in the reciprocal axes of the conventional cell.", "The remaining notes are on the crystal's structure and ground state.", "In a crystal of molecules, the gap in r²SCAN+rVV10 was typically 35 to 45% narrower than by G₀W₀ in our tests."], "values": {"refractive_index_at_long_wavelengths": 1.68, "electronic_permittivity": 2.82, "refractive_index_at_589_nm": 1.71, "refractive_index_at_589_nm_by_polarisation": {"at 26° from b": 1.57, "at 29° from c": 1.75, "at 31° from a": 1.79}, "birefringence_at_long_wavelengths": 0.194, "birefringence_at_589_nm": 0.215, "abbe_number": 35, "onset_of_direct_absorption_at_1_per_μm_eV": 4.86, "onset_above_band_gap_eV": 0.04, "onset_of_direct_absorption_at_10_per_μm_eV": 4.93, "direct_absorption_at_589_nm_per_μm": 0, "efficiency_of_an_ideal_solar_cell_0.5_μm_thick_by_direct_absorption_percent": 0.0}, "structure": {"cell": {"a": 6.224, "b": 9.089, "c": 9.155, "alpha": 82.51, "beta": 75.27, "gamma": 76.26}, "sites": [["C", "2i", 0.0197, 0.2044, 0.1052], ["C", "2i", 0.0414, 0.573, 0.4938], ["C", "2i", 0.2343, 0.7247, 0.8666], ["C", "2i", 0.2714, 0.5514, 0.8961], ["C", "2i", 0.2596, 0.8426, 0.5903], ["C", "2i", 0.3389, 0.7871, 0.9738], ["C", "2i", 0.3503, 0.7616, 0.7055], ["C", "2i", 0.374, 0.2436, 0.4918], ["C", "2i", 0.42, 0.9039, 0.313], ["H", "2i", 0.0204, 0.6129, 0.6047], ["H", "2i", 0.0481, 0.0808, 0.1249], ["H", "2i", 0.1023, 0.2468, 0.1783], ["H", "2i", 0.1026, 0.2317, -0.0124], ["H", "2i", 0.0889, 0.8991, 0.5841], ["H", "2i", 0.2197, 0.5579, 0.4334], ["H", "2i", 0.1992, 0.5202, 1.0149], ["H", "2i", 0.1911, 0.5036, 0.8256], ["H", "2i", 0.2593, 0.7567, 0.0913], ["H", "2i", 0.3118, 0.9109, 0.9575], ["H", "2i", 0.2525, 0.9024, 0.2978], ["H", "2i", 0.4528, 0.5004, 0.8701], ["H", "2i", 0.4515, 0.1643, 0.7709], ["H", "2i", 0.4442, 1.0204, 0.2967], ["H", "2i", 0.5212, 0.74, 0.9544], ["N", "2i", 0.4191, 0.291, 0.347], ["N", "2i", 0.4367, 0.8371, 0.4634], ["S", "2i", 0.107, 0.2762, 0.618]], "relaxed_in": "r²SCAN+rVV10", "starting_structure": "a measured one from the Crystallography Open Database"}, "ground_state": {"method": "r²SCAN+rVV10", "program": "dft", "energy_above_hull_meV_per_atom": 133, "magnetic_order": "none"}, "notes_on_the_results": {"notes": ["Every transition is moved up by 0.91 eV, which makes the least direct gap 4.86 eV, as in HSE06. The band gap in HSE06 is 4.82 eV, and without phonons nothing is absorbed between the two.", "The transition across r²SCAN+rVV10's least direct gap, at the zone-boundary point k = (0.5, 0, 0), is weak: its Kane energy 2|p|²/m is 0.97 eV, as a mean over polarisations. The first transition at that point whose mean Kane energy is 1 eV or more lies 1.19 eV higher. But absorption is strong just above that gap, so the transition across the least direct gap doesn't describe the edge.", "Some polarisation reaches 1 per μm at 4.86 eV, and at 5.21 eV all of them do, a spread of 0.35 eV. The first polarisation lies at 52° from a and the last along c, 84° apart.", "Up to 12 eV, the mean ε₂, smoothed by 0.1 eV, has peaks of 0.94 at 5.0 eV, 1.8 at 5.7 eV, 1.7 at 7.2 eV and 2.0 at 8.6 eV.", "The remaining notes are on the crystal's structure and ground state.", "Its volume ends 8% smaller than in the measured structure from which it began. The calculation leaves out thermal and zero-point expansion."]}, "run_times": {"this_property": ["HSE06 single point with band energies (54 atoms, 12 k-points, bands at 6 k-points): 22 s on 16 vCPUs (Intel Xeon).", "r²SCAN+rVV10 single point with independent-particle optics (54 atoms, 40 k-points, 190 bands, k·p interpolation between the k-points): 45 s on 16 vCPUs (AMD EPYC).", "r²SCAN+rVV10 single point with independent-particle optics (54 atoms, 40 k-points, 1 k-point for the optics, 79 empty bands): 27 s on 16 vCPUs (Intel Xeon).", "Together these used 25 vCPU-minutes."]}}